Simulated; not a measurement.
{"material": "amorphous Al₃O₃N", "defect": "interstitial Cu", "method": "These results are calculated by density functional theory, in the hybrid HSE06 unless a key names another functional. The film is modelled by 6 periodic cells, with no surface, which were chosen from 12 for a low energy and a wide gap. First the learned potential PET-MAD-S 1.6 quenched them from the melt at about 60 K/ps, with springs to keep hot anions from pairing. r²SCAN then aged each by keeping whichever of over 100 local disturbances lowered it, and r²SCAN+rVV10 relaxed it to zero stress. Plain r²SCAN then relaxed its atoms once more. Each site is a random hollow of a cell. The film only relaxes about the defect, and isn't melted or annealed with it, so an impurity that was there during growth may be bonded otherwise. The search can move the defect by a bond or more, and to another place at each charge. Our plane-wave PAW DFT code relaxed each charge at fixed volume and spin, first in r²SCAN (500 eV) from distorted starts and from the neighbouring charges' structures, and then in HSE06 (450 eV) from the best of those, and at some sites also from the bond that two holes make in the cell with nothing added, at the k-point (¼, ¼, ¼), with Γ too for the band edges. Spin–orbit coupling and zero-point motion are left out. Charged cells have Kumagai and Oba's correction, and vertical levels that of Gake et al., both in our own code, with the film's dielectric constants from perturbation theory in r²SCAN, at Γ in one to three of its cells. A carrier that is trapped away from the defect gets a point charge of its own, even in a neutral cell. Where such a neutral has one pair and no spin, the defect's point charge is shifted by the dipole of the ions' moves. With a distant carrier the correction is rough, and can be off by more than the error stated below.", "known_error": "In our tests, mostly on vacancies, H and main-group guests in oxides and nitrides, a site's thermodynamic level in HSE06 moved by 0.05 eV in VASP at the same structures (root mean square), by 0.2 in a cell four times as large, and by 0.2 with 60% more starts, which moved a mean of six sites by 0.1. Most hardly moved, and a few by 1 eV or more. Those starts moved HSE06's vertical levels by 0.4 eV, and formation energies in both HSE06 and r²SCAN by 0.2, apart from two sites in Si₃N₄. Where we compared them, HSE06's gaps of such cells lay from about 1.5 eV under measured ones (SiO₂ and AlN) to about 1 over (Nb₂O₅), so whether a level near an edge is in a real film's gap isn't settled.", "check_against_measurements": "We found no measured level of an identified defect in an amorphous nitride. In HSE06, eleven vertical levels in amorphous oxides were 0.9 eV from measured absorption, photoemission and detrapping energies (root mean square), which misses our bar of 0.6, though an absorption also has the attraction that these leave out. The error in a change was 1.2 eV, against 2.1 for predicting none. HSE06's thermodynamic levels in two silicate glasses failed against redox potentials in melts: under 80% of pairs were in order, and changes were worse than predicting none. A melt compensates each charge and these cells don't, and the errors follow the defect's charge, by about 1 eV for each unit.", "definitions": "A level is the Fermi level at which two relaxed charges are equal in energy, whatever barrier lies between them. A vertical level keeps the atoms of its first charge, and has no attraction between electron and hole. Each method's edges are its own highest filled and lowest empty levels of the same cell with nothing added. They can be tail states, and they and the film's own traps can lie on the miscoordinated atoms that a fast quench leaves. U is the level at which a charge gains an electron less that at which it loses one. It is given only at sites where every carrier is on or beside the defect, and the spin on the Cu changes in both steps with no bond between anions made or broken, so its mean needn't be the difference of the mean levels. A carrier counts as spread if under about half of it lies in a sphere of 15 atoms' volume. So small a cell can't hold a shallow, hydrogen-like state. A state with no unpaired electron is spin-restricted. Some vertical levels' final states were also tried with two unpaired electrons, of parallel or opposed spins, and the lowest that is on or beside the defect counts. Each method has its own state of each charge, which is the lowest that it found before any correction, except that one with a spread carrier has to be 0.7 eV lower to count, and one with a carrier trapped elsewhere 0.5 eV. Charges that weren't tried can be lower, as the film itself can trap further carriers. A bond is any contact within 0.45 Å of the covalent radii's sum that no third atom bridges at over 80°. But two cations, or two anions, that have two N or O neighbours in common count as bonded only if they share a filled orbital near the gap. Formation energies have the Fermi level at the method's own valence edge, and exchange atoms with fcc Cu. They leave out what the glass itself gained, where undoing the defect shows a gain. If the Cu held all the change, its formal valence would be the charge. An atom's spin or share is that in its Voronoi cell. Where a state lists contacts between the film's cations, two that have an N or O neighbour in common appear only if they share a filled orbital near the gap. A real bond can be missing from that list.", "charges_tried": ["+3", "+2", "+1", "0", "−1"], "site": "5 of 6", "place_angstrom": [0.31, 4.9, 10.55], "the_host_cells_atoms_by_number_of_bonds_in_r2scan": {"Al": {"4": 36, "5": 11, "6": 1}, "N": {"3": 1, "4": 15}, "O": {"2": 4, "3": 42, "4": 2}}, "structure_before_relaxing_made_from_the_r2scan_host": {"lattice_angstrom": [[10.747, 0.063, -0.013], [0.063, 10.607, -0.083], [-0.013, -0.084, 10.771]], "positions_angstrom": {"Al1": [4.97, 9.15, 8.51], "Al2": [7.06, 2.81, 0.68], "Al3": [4.66, 8.44, 1.82], "Al4": [0.0, 4.82, 3.97], "Al5": [1.04, 0.52, 3.96], "Al6": [10.38, 3.43, 6.96], "Al7": [1.44, 8.41, 1.84], "Al8": [4.09, 1.99, 5.47], "Al9": [0.85, 1.63, 9.69], "Al10": [5.42, 4.84, 6.06], "Al11": [10.29, 10.41, 0.1], "Al12": [6.52, 3.32, 3.67], "Al13": [8.09, 8.86, 5.52], "Al14": [4.03, 7.39, 6.82], "Al15": [5.73, 10.06, 4.16], "Al16": [8.5, 2.11, 8.92], "Al17": [7.48, 10.3, 1.66], "Al18": [2.21, 3.86, 5.64], "Al19": [1.38, 2.98, 1.75], "Al20": [2.85, 3.93, 10.62], "Al21": [6.45, 6.98, 9.17], "Al22": [5.55, 5.58, 1.44], "Al23": [3.93, 1.57, 8.52], "Al24": [3.11, 9.58, 5.5], "Al25": [1.36, 7.62, 8.22], "Al26": [2.93, 4.55, 7.99], "Al27": [8.13, 5.8, 4.82], "Al28": [8.09, 5.38, 10.43], "Al29": [6.74, 0.98, 6.61], "Al30": [8.04, 4.92, 7.69], "Al31": [2.77, 5.56, 2.85], "Al32": [5.24, 0.34, 0.28], "Al33": [8.39, 7.1, 2.32], "Al34": [9.85, 7.68, 10.35], "Al35": [8.19, 9.63, 8.49], "Al36": [1.31, 1.1, 6.67], "Al37": [2.24, 10.04, 9.14], "Al38": [3.59, 6.93, 9.96], "Al39": [9.07, 2.25, 4.69], "Al40": [5.78, 6.73, 4.04], "Al41": [5.72, 4.04, 9.25], "Al42": [9.47, 7.08, 7.56], "Al43": [1.74, 6.68, 5.58], "Al44": [10.71, 9.27, 6.23], "Al45": [2.51, 0.35, 1.35], "Al46": [9.08, 4.17, 2.27], "Al47": [4.35, 2.81, 2.24], "Al48": [9.7, 10.02, 3.06], "N49": [9.24, 5.75, 3.33], "N50": [5.91, 3.66, 1.81], "N51": [2.95, 3.99, 1.75], "N52": [4.0, 3.32, 9.25], "N53": [6.61, 4.83, 4.68], "N54": [4.24, -0.02, 9.52], "N55": [9.12, 3.63, 8.21], "N56": [8.16, 6.39, 8.83], "N57": [1.42, 10.25, 5.49], "N58": [4.75, 7.25, 8.58], "N59": [3.85, 3.96, 6.37], "N60": [9.0, 8.8, 7.11], "N61": [6.22, 5.45, 10.39], "N62": [1.72, 5.2, 4.48], "N63": [1.32, 0.25, -0.03], "N64": [2.1, 1.23, 8.31], "O65": [7.52, 2.08, 5.53], "O66": [9.13, 9.28, 9.92], "O67": [1.01, 9.34, 7.9], "O68": [10.09, 1.07, 3.94], "O69": [2.93, 7.86, 5.21], "O70": [4.04, 9.2, 6.99], "O71": [0.74, 9.66, 2.88], "O72": [10.42, 1.7, 6.7], "O73": [3.06, 9.29, 1.68], "O74": [5.86, 9.45, 1.0], "O75": [5.13, 6.57, 5.79], "O76": [7.7, 0.71, 8.09], "O77": [1.78, 1.45, 2.58], "O78": [8.43, 8.83, 2.4], "O79": [6.71, 9.99, 5.69], "O80": [4.35, 7.02, 0.79], "O81": [6.93, 2.8, 9.66], "O82": [8.91, 5.81, 6.4], "O83": [6.84, 1.05, 0.6], "O84": [5.02, 1.48, 6.99], "O85": [0.05, 3.76, 2.51], "O86": [1.3, 4.02, 7.21], "O87": [2.51, 6.42, 7.27], "O88": [9.2, 0.27, 1.57], "O89": [2.66, 5.43, 9.67], "O90": [10.09, 3.72, 5.17], "O91": [0.35, 7.38, 6.38], "O92": [10.68, 6.99, 8.93], "O93": [6.71, 6.59, 2.32], "O94": [8.23, 2.95, 3.2], "O95": [8.49, 3.98, 0.65], "O96": [4.47, 5.87, 3.07], "O97": [2.22, 2.11, 5.33], "O98": [6.73, 0.32, 3.23], "O99": [5.18, 8.48, 3.53], "O100": [2.46, 8.22, 9.53], "O101": [0.21, 8.56, 0.61], "O102": [9.58, 9.32, 4.72], "O103": [4.84, 2.6, 3.97], "O104": [6.29, 4.57, 7.62], "O105": [1.75, 6.79, 2.25], "O106": [9.85, 1.3, 9.79], "O107": [1.32, 3.09, -0.06], "O108": [6.67, 8.85, 8.88], "O109": [7.43, 7.43, 4.73], "O110": [4.07, 1.28, 1.29], "O111": [8.97, 6.67, 0.65], "O112": [4.11, 0.18, 4.8], "Cu113": [0.31, 4.9, 10.55]}}, "gap_in_hse06_ev": 4.52, "gap_in_r2scan_ev": 3.7, "levels": [{"charges": "+3/+2", "above_valence_edge_in_hse06_ev": null, "below_conduction_edge_in_hse06_ev": null, "notes_on_hse06": ["Here there is no value, as our model of point charges can't reliably place the carriers of charge +3."]}, {"charges": "+2/+1", "above_valence_edge_in_hse06_ev": 0.62, "below_conduction_edge_in_hse06_ev": 3.9, "above_valence_edge_in_r2scan_ev": 0.09, "notes_on_hse06": ["Here a carrier lies mainly on the film's atoms beyond the defect's first neighbours at charge +2, in a trap that the film has anyway or that the defect made."]}, {"charges": "+1/0", "above_valence_edge_in_hse06_ev": 3.89, "below_conduction_edge_in_hse06_ev": 0.63, "above_valence_edge_in_r2scan_ev": 3.18}, {"charges": "0/−1", "above_valence_edge_in_hse06_ev": 4.01, "below_conduction_edge_in_hse06_ev": 0.51, "above_valence_edge_in_r2scan_ev": 3.38}, {"charges": "+3/+1", "above_valence_edge_in_hse06_ev": null, "below_conduction_edge_in_hse06_ev": null, "notes_on_hse06": ["Here there is no value, as our model of point charges can't reliably place the carriers of charge +3."]}], "vertical_levels": [{"from_charge": "+1", "to_charge": "+2", "above_valence_edge_in_hse06_ev": -0.99, "below_conduction_edge_in_hse06_ev": 5.51, "notes_on_hse06": ["Here it lies within the valence band."]}, {"from_charge": "0", "to_charge": "+1", "above_valence_edge_in_hse06_ev": 2.61, "below_conduction_edge_in_hse06_ev": 1.91}, {"from_charge": "−1", "to_charge": "0", "above_valence_edge_in_hse06_ev": 1.78, "below_conduction_edge_in_hse06_ev": 2.74}], "u_by_charge_in_hse06_ev": {"0": 0.12}, "states_in_hse06": [{"charge": "+3", "unpaired_electrons": 0, "carriers": "some trapped elsewhere in the film", "lowest_of_the_charges_tried_at_fermi_levels": "unknown, as one charge has no reliable energy", "bonds_of_the_added_Cu": "N at 1.92, O at 2.00 Å", "new_bonds_between_anions": ["N50–N61 at 1.60 Å"], "trapped_pairs": [{"what": "two holes, in a new bond", "mainly_on": [{"atom": "N50", "from_the_added_atom_angstrom": 5.2, "bonds": "N at 1.60, Al at 1.84, Al at 1.86, Al at 2.02 Å"}, {"atom": "N61", "from_the_added_atom_angstrom": 4.8, "bonds": "N at 1.60, Al at 1.83, Al at 1.86, Al at 2.04 Å"}]}], "other_minima": [{"uncorrected_energy_over_this_in_hse06_ev": 1.02, "unpaired_electrons": 2}], "unpaired_electrons_tried_in_either_method": [0, 2], "starts": {"HSE06": 4, "r²SCAN": 18}, "largest_force_ev_per_angstrom": 0.045, "relaxed_positions_of_atoms_that_moved_over_0.15_angstrom": {"Al2": [7.2, 2.73, 0.63], "Al5": [0.97, 0.4, 3.84], "Al7": [1.38, 8.36, 1.71], "Al8": [4.15, 1.71, 5.25], "Al10": [5.54, 5.0, 6.34], "Al12": [6.72, 3.15, 4.25], "Al18": [2.42, 3.93, 5.73], "Al21": [6.54, 7.32, 8.9], "Al22": [5.35, 5.65, 1.68], "Al25": [1.37, 7.6, 8.53], "Al27": [8.19, 5.73, 4.99], "Al28": [7.69, 5.56, 11.15], "Al30": [8.1, 5.04, 8.18], "Al33": [8.48, 7.11, 2.5], "Al34": [9.61, 7.52, 10.32], "Al35": [8.29, 9.71, 8.39], "Al39": [9.24, 2.24, 4.83], "Al40": [5.76, 6.74, 4.3], "Al41": [5.66, 3.8, 9.3], "Al42": [9.72, 7.18, 7.29], "Al46": [9.08, 4.19, 2.42], "N49": [9.27, 5.75, 3.49], "N50": [5.84, 3.71, 1.39], "N53": [6.59, 4.87, 4.85], "N55": [9.29, 3.7, 8.34], "N56": [7.92, 6.38, 9.46], "N58": [4.77, 7.32, 8.71], "N59": [3.9, 4.4, 6.57], "N61": [5.86, 4.67, 10.94], "O67": [1.05, 9.2, 7.87], "O71": [0.64, 9.59, 2.76], "O72": [10.41, 1.83, 6.45], "O75": [5.36, 6.78, 6.06], "O76": [7.8, 0.76, 7.95], "O81": [7.05, 2.72, 9.6], "O82": [8.68, 5.9, 6.72], "O87": [2.39, 6.57, 7.41], "O90": [9.97, 3.92, 5.28], "O91": [0.23, 7.33, 6.04], "O92": [10.56, 6.91, 8.83], "O93": [6.94, 6.34, 1.96], "O96": [4.51, 5.86, 3.24], "O97": [2.45, 2.18, 5.44], "O99": [5.29, 8.37, 3.47], "O100": [2.49, 8.25, 9.72], "O101": [0.17, 8.47, 0.43], "O103": [4.99, 2.57, 3.91], "O104": [6.37, 4.66, 7.89], "O108": [6.67, 9.04, 8.53], "O111": [9.17, 6.58, 0.91], "O112": [4.13, 0.01, 4.69], "Cu113": [-0.29, 3.92, 9.85]}}, {"charge": "+2", "unpaired_electrons": 1, "carriers": "some trapped elsewhere in the film", "lowest_of_the_charges_tried_at_fermi_levels": "unknown, as one charge has no reliable energy", "formation_energy_in_r2scan_ev": -0.4, "correction_included_in_hse06_ev": 1.15, "bonds_of_the_added_Cu": "N at 1.93, O at 2.02 Å", "atoms_with_most_spin": [{"atom": "N53", "spin": 0.85, "from_the_added_atom_angstrom": 6.2, "bonds": "Al at 1.87, Al at 1.89, Al at 1.97 Å"}], "other_minima": [{"uncorrected_energy_over_this_in_hse06_ev": 0.06, "unpaired_electrons": 1}, {"uncorrected_energy_over_this_in_hse06_ev": 2.78, "unpaired_electrons": 1}], "unpaired_electrons_tried_in_either_method": [1], "starts": {"HSE06": 4, "r²SCAN": 17}, "largest_force_ev_per_angstrom": 0.03, "relaxed_positions_of_atoms_that_moved_over_0.15_angstrom": {"Al12": [6.63, 2.81, 3.73], "Al28": [8.0, 5.48, 10.58], "Al39": [9.2, 2.23, 4.77], "Al40": [5.68, 6.95, 4.0], "N53": [6.74, 4.46, 4.8], "O72": [10.35, 1.78, 6.53], "O78": [8.25, 8.94, 2.56], "O94": [8.36, 2.87, 3.22], "O98": [6.59, 0.65, 3.18], "O111": [8.88, 6.8, 0.73], "Cu113": [-0.26, 3.95, 9.66]}}, {"charge": "+1", "unpaired_electrons": 0, "carriers": "on or beside the defect", "lowest_of_the_charges_tried_at_fermi_levels": "unknown, as one charge has no reliable energy", "formation_energy_in_r2scan_ev": -0.3, "correction_included_in_hse06_ev": 0.42, "bonds_of_the_added_Cu": "N at 1.92, O at 2.00 Å", "unpaired_electrons_tried_in_either_method": [0, 2], "starts": {"HSE06": 2, "r²SCAN": 16}, "largest_force_ev_per_angstrom": 0.009, "relaxed_positions_of_atoms_that_moved_over_0.15_angstrom": {"Al28": [8.01, 5.47, 10.53], "Cu113": [-0.24, 3.95, 9.62]}}, {"charge": "0", "unpaired_electrons": 1, "carriers": "on or beside the defect", "lowest_of_the_charges_tried_at_fermi_levels": "unknown, as one charge has no reliable energy", "formation_energy_in_r2scan_ev": 2.88, "bonds_of_the_added_Cu": "N at 2.01, Al at 2.52 Å", "atoms_with_most_spin": [{"atom": "Cu113", "spin": 0.44}, {"atom": "Al28", "spin": 0.1, "from_the_added_atom_angstrom": 2.5, "bonds": "O at 1.78, O at 1.84, N at 1.91, N at 1.95, Cu at 2.52 Å"}], "unpaired_electrons_tried_in_either_method": [1], "starts": {"HSE06": 1, "r²SCAN": 17}, "largest_force_ev_per_angstrom": 0.015, "relaxed_positions_of_atoms_that_moved_over_0.15_angstrom": {"O111": [8.82, 6.81, 0.69], "Cu113": [-0.45, 4.37, 9.63]}}, {"charge": "−1", "unpaired_electrons": 0, "carriers": "on or beside the defect", "lowest_of_the_charges_tried_at_fermi_levels": "unknown, as one charge has no reliable energy", "formation_energy_in_r2scan_ev": 6.26, "correction_included_in_hse06_ev": -0.03, "bonds_of_the_added_Cu": "N at 2.14, Al at 2.50, Al at 2.63 Å", "other_minima": [{"uncorrected_energy_over_this_in_hse06_ev": 0.15, "unpaired_electrons": 0}], "unpaired_electrons_tried_in_either_method": [0], "starts": {"HSE06": 2, "r²SCAN": 20}, "largest_force_ev_per_angstrom": 0.047, "relaxed_positions_of_atoms_that_moved_over_0.15_angstrom": {"Al19": [1.47, 2.94, 1.96], "Al20": [2.57, 3.86, 10.54], "Al45": [2.46, 0.54, 1.18], "N63": [1.23, 0.04, -0.12], "O67": [1.04, 9.19, 7.83], "O73": [3.04, 9.43, 1.62], "O77": [1.83, 1.38, 2.71], "O91": [0.27, 7.31, 6.26], "O105": [1.83, 6.92, 2.27], "O107": [1.88, 2.31, 0.36], "Cu113": [0.17, 4.0, 9.47]}}]}